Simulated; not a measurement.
{"material": "amorphous InGaZnO₄", "nominal_atomic_percent": {"Ga": 14.29, "In": 14.29, "O": 57.14, "Zn": 14.29}, "how_its_cells_were_made": "The learned potential PET-MAD-S 1.6 cooled 6 melts of about 98 atoms (starting temperature 3200 to 3600 K) at 70 to 230 K/ps, with its pressure corrected to DFT's, to 45% of their starting temperature, and then to 300 K in a few ps. VASP, in r²SCAN+rVV10 without spin, then relaxed each glass's atoms and volume at 0 K. Springs kept the hot anions from pairing. So fast a quench leaves more disorder than a real glass has, and the composition may really crystallise or unmix.", "cell": "Number 3 of 6. One cell's values scatter about the glass's.", "atoms_in_the_cell": {"Ga": 14, "In": 14, "O": 56, "Zn": 14}, "structure": {"method": "A learned potential's quench, last relaxed in r²SCAN+rVV10 by our DFT code.", "cubic_cell_side_angstrom": 10.71, "positions_angstrom": {"Ga": [[4.93, 4.52, 0.56], [8.67, 1.66, 5.64], [8.59, 1.7, 8.92], [6.81, 10.15, 4.49], [5.47, 2.03, 6.2], [5.14, 9.04, 8.02], [4.35, 9.46, 2.72], [5.67, 8.68, 0.27], [5.23, 5.84, 8.58], [0.86, 5.65, 5.07], [3.81, 2.86, 8.46], [8.18, 9.24, 9.29], [0.24, 10.04, 4.69], [0.26, 6.67, 10.33]], "In": [[7.97, 0.13, 1.54], [1.07, 3.17, 10.57], [7.92, 3.14, 1.43], [8.95, 7.65, 3.11], [1.51, 7.91, 2.47], [6.63, 6.93, 5.67], [2.22, 2.02, 5.06], [2.69, 10.16, 10.23], [0.14, 3.01, 7.42], [7.96, 6.05, 10.57], [5.65, 1.13, 9.83], [2.05, 1.13, 2.11], [3.96, 4.86, 5.49], [3.12, 8.17, 5.62]], "O": [[4.3, 4.88, 2.25], [9.62, 5.8, 9.38], [3.24, 10.26, 1.5], [9.45, 1.62, 1.58], [5.13, 10.57, 3.91], [1.4, 1.06, 0.16], [5.83, 2.5, 7.95], [6.84, 5.14, 8.98], [1.51, 8.03, 0.44], [6.88, 1.78, 2.55], [5.41, 7.29, 7.48], [0.18, 4.99, 6.83], [0.95, 0.83, 3.84], [1.99, 3.49, 8.64], [9.91, 6.42, 4.69], [3.83, 9.6, 6.89], [4.41, 5.98, 10.21], [1.0, 1.35, 6.6], [4.46, 3.03, 10.33], [9.19, 4.29, 2.62], [6.49, 10.07, 8.66], [3.72, 0.9, 9.01], [2.32, 6.34, 6.08], [6.02, 10.44, 0.69], [9.62, 2.99, 4.87], [9.12, 9.84, 0.07], [1.14, 9.09, 5.99], [3.66, 1.91, 6.58], [7.47, 2.02, 10.3], [4.73, 6.67, 4.78], [7.84, 5.34, 6.33], [2.93, 8.75, 3.68], [6.73, 4.83, 1.04], [8.62, 2.61, 7.29], [5.43, 3.44, 5.0], [7.76, 9.44, 3.07], [7.02, 8.94, 5.86], [9.02, 0.03, 8.32], [9.61, 6.81, 1.2], [4.23, 8.71, 9.73], [4.08, 4.69, 7.63], [10.25, 2.39, 9.38], [5.1, 7.98, 1.87], [1.17, 3.13, 2.03], [2.07, 4.08, 4.84], [1.23, 10.01, 8.79], [1.14, 5.2, 0.35], [9.31, 10.67, 5.3], [7.12, 7.9, 10.18], [3.4, 2.18, 3.31], [10.61, 8.94, 3.23], [1.42, 5.96, 3.19], [7.31, 6.44, 3.69], [1.44, 7.0, 8.79], [6.91, 1.06, 5.52], [9.23, 8.14, 7.92]], "Zn": [[10.24, 2.48, 3.11], [0.55, 8.5, 7.77], [5.26, 2.04, 3.36], [0.01, 5.2, 1.99], [2.43, 0.24, 7.43], [10.56, 0.17, 9.97], [7.18, 3.95, 7.56], [2.93, 7.14, 10.14], [9.32, 6.12, 7.47], [8.65, 9.57, 6.73], [8.68, 4.85, 4.49], [1.95, 5.39, 7.86], [2.59, 4.26, 2.8], [5.51, 6.3, 2.88]]}}, "density": {"method": "The volume that VASP's r²SCAN+rVV10 gave after the learned potential's quench.", "known_error": "It was 4% from the measured density (root mean square) in 45 oxide glasses and dense films.", "g_per_cm3": 5.94}, "thermal_conductivity": {"method": "Calculated by the harmonic theory of Allen and Feldman, in r²SCAN+rVV10 without spin, by our plane-wave PAW DFT code. That relaxed the cell's atoms again at its volume, to 0.003 eV/Å, and found its force constants by perturbation theory, at 500 eV and Γ. They were interpolated to 4×4×4 wavevectors, with the long-ranged forces of the Born charges. A mode's diffusivity sums its couplings to the others by the heat flux, and we gave that sum's delta function a Gaussian's standard deviation of 0.98 meV, which is four spacings of the lower half of the modes. The modes have Bose–Einstein statistics, and the structure is frozen at every temperature. Anharmonicity, the long free paths of sound waves, any electrons' heat and a film's interfaces are left out.", "known_error": "It usually reads low, and it failed its check on films. For about 55 bulk oxide glasses at room temperature, it gave a median 0.8 of the measured value, and 0.65 to 1.1 for eight in ten. About a quarter of those were measured as diffusivities, which we multiplied by our own heat capacities. For 19 oxide and nitride films the median was 0.8 too, but that range was 0.5 to 1.6, and it predicted the changes between one laboratory's films no better than assuming none. In–Zn and In–Ga–Zn oxides read 0.45 to 0.75, and no oxide of Hf or Zr could be checked. Other temperatures are nearly unchecked, and the cold values can be much lower still, as Si₃N₄'s was at 100 K.", "at_300_k_w_per_m_k": 0.769, "along_x_y_and_z_at_300_k_w_per_m_k": [0.8, 0.715, 0.793], "by_temperature_w_per_m_k": {"100 K": 0.458, "150 K": 0.588, "200 K": 0.673, "250 K": 0.73, "300 K": 0.769, "400 K": 0.817, "500 K": 0.843, "600 K": 0.858}}, "dielectric_response": {"method": "Perturbation theory in r²SCAN+rVV10 by our DFT code, on a shifted 2×2×2 mesh, with the ions' part from the harmonic modes at Γ. One soft mode can dominate that part in a cell.", "known_error": "These weren't themselves checked against measurements. In 356 oxide cells both constants were a median 2% above those of a method in VASP, whose static constant erred by about 25% against measured oxides. That one was 1.6 to 1.8 times too high for five of nine films with much La or Zr, and only 0.4 to 0.6 of the four highest measured constants, those of Nb₂O₅, SrTa₂O₆, LaLuO₃ and a bismuth borate.", "electronic_dielectric_constant": 4.12, "static_dielectric_constant": 13.5, "mean_born_charges_e": {"Ga": 2.91, "In": 3.15, "O": -2.06, "Zn": 2.16}}, "notes_on_the_results": {"remarks": ["1 of the 6 melts showed Bragg peaks at first, and ended amorphous only when cooled again, faster."]}, "run_times": ["r²SCAN+rVV10 relaxation, perturbation theory with a field and Allen–Feldman sums in our DFT code (98 atoms): 690 s on 16 vCPUs (AMD EPYC)."]}